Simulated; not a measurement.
{"formula": "Gd3Ni6Ga2", "space_group": "Im-3m", "property": "relaxed structure and formation energy", "method": {"name": "r²SCAN", "program": "dft", "known_error": "On alloys and other crystals with few anions or none in our tests, it missed measured formation enthalpies by 0.05 eV per atom and volumes by 1.5% on average. Its competing phases and elements may have used any of our builds. Put on one zero, their energies agreed within 0.13 meV per atom in nine of ten, but about one magnetic run in fifty ended in another state."}, "notes": ["A learned potential took the relaxation's first steps, and DFT finished it. No distortion of lower symmetry was looked for, except any that an order of spins or orbitals brings, so the crystal may be unstable against one.", "The hull is built from a list of measured and predicted phases of these elements, in the same method. Most of those were relaxed by a learned potential and then loosely by DFT, which in a few left the potential's cell as it was.", "In our tests the cohesive energies of 22 transition metals missed by 0.4 eV per atom on average, and a compound carries its elements' errors in proportion.", "The states at the Fermi level are averaged over about 0.1 eV.", "The formation energy is relative to ferromagnetic hcp Gd, ferromagnetic fcc Ni and α-Ga.", "Our list of phases has no other structure of this formula, so none was compared.", "r²SCAN can choose the wrong magnetic order in a metal."], "caution": "Some of these results are doubtful; see the notes after them.", "structure": {"cell": {"a": 8.884}, "sites": [["Gd", "12e", 0.2927, 0, 0], ["Ni", "24h", 0, 0.3348, 0.3348], ["Ga", "8c", 0.25, 0.25, 0.25]], "relaxed_in": "r²SCAN", "before_relaxation": {"source": "a calculated one from the Materials Project", "space_group": "Im-3m", "cell": {"a": 8.934}, "sites": [["Gd", "12e", 0.2896, 0, 0], ["Ni", "24h", 0, 0.3386, 0.3386], ["Ga", "8c", 0.25, 0.25, 0.25]]}}, "values": {"formation_energy_eV_per_atom": -0.484, "energy_above_hull_meV_per_atom": 0, "cohesive_energy_eV_per_atom": 4.63, "band_gap_eV": 0.0, "states_at_fermi_level_per_eV_per_atom": 0.37, "unenhanced_sommerfeld_coefficient_mJ_per_K2_per_mol_of_atoms": 0.86, "density_g_per_cm3": 9.13, "volume_Å3_per_atom": 15.93, "magnetic_order": "ferromagnetic", "kind_of_order_is_decided_in_this_method": false, "net_moment_μB_per_formula_unit": 22.35, "dimensions_of_bonding": 3, "is_polar": false, "nearest_neighbours_Å": {"Ni–Ga": 2.46, "Gd–Ni": 2.77}, "neighbours": {"Gd": "8 Ni (4 at 2.77 and 4 at 3.00 Å), 4 Ga at 3.16 Å and 5 Gd at 3.68 Å", "Ni": "2 Ga at 2.46 Å, 6 Ni (4 at 2.56 and 2 at 2.94 Å) and 4 Gd (2 at 2.77 and 2 at 3.00 Å)", "Ga": "6 Ni at 2.46 Å and 6 Gd at 3.16 Å [icosahedron]"}, "lowest_mixture_of_other_formulas": [{"formula": "GdNiGa", "space_group": "Pnma", "share_of_atoms": 0.39, "formation_energy_eV_per_atom": -0.603, "structure_is_by_analogy": true}, {"formula": "GdNi4Ga", "space_group": "Cmmm", "share_of_atoms": 0.312, "formation_energy_eV_per_atom": -0.443, "structure_is_by_analogy": true}, {"formula": "Gd7Ni16", "space_group": "I-42m", "share_of_atoms": 0.299, "formation_energy_eV_per_atom": -0.334, "structure_is_by_analogy": true}], "energy_above_that_mixture_meV_per_atom": -11}, "notes_on_the_results": {"notes": ["The relaxed crystal is itself among the listed phases, one from the Materials Project, and the Materials Project or the COD lists a sample in its space group.", "The magnetic order is undecided, since the lowest states are too close to rank with confidence."]}, "run_times": {"relaxation_and_ground_state": ["The learned potential PET-OMat, first guess at the structure, which DFT may not use (22 atoms): 11 s on 4 vCPUs (AMD EPYC).", "r²SCAN single point, 8 runs (22 atoms, spin-polarised): from 22 s (3×3×3 k-mesh) to 4.4 min (5×5×5 k-mesh, light settings) on 4 vCPUs, summing to 12 min.", "r²SCAN single point, 2 runs (22 atoms, 256 k-points, spin-polarised): 19 to 66 s each on 16 vCPUs (AMD EPYC).", "r²SCAN relaxation (22 atoms, 5×5×5 k-mesh, spin-polarised, 5 steps): 72 s on 4 vCPUs (Intel Xeon 6975P-C).", "r²SCAN relaxation, 2 runs (spin-polarised): 53 s (22 atoms, 5×5×5 k-mesh, 4 steps) and 2.5 min (44 atoms, 128 k-points, 5 steps) on 16 vCPUs (AMD EPYC).", "r²SCAN single point, 6 runs (spin-polarised): from 34 s (22 atoms, 256 k-points, light settings) to 4.0 min (44 atoms, 128 k-points) on 4 vCPUs, summing to 13 min.", "r²SCAN single point, 2 runs (spin-polarised, light settings): 77 s (44 atoms, 108 k-points) and 5.2 min (88 atoms, 64 k-points) on 16 vCPUs (AMD EPYC).", "r²SCAN single point (44 atoms, 108 k-points, spin-polarised, light settings): 7 s on one H100 GPU.", "r²SCAN single point with band energies (22 atoms, 256 k-points, bands at 47 k-points, spin-polarised): 75 s on 4 vCPUs (AMD EPYC 9R45).", "Together these used 4.9 vCPU-hours and 7 s of an H100."]}}